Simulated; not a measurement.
{"formula": "Ba3Al2N4", "space_group": "C2/c", "property": "phonon spectrum", "method": {"name": "harmonic phonons by finite displacements in r²SCAN", "program": "The DFT code for the forces and phonopy 4.13 for the interpolation, with our own scripts for the force constants and sums", "known_error": "In our tests of r²SCAN on insulators without moments, the highest optical frequency at Γ, without any longitudinal shift, was typically 1.3% from the measured one (91 crystals) and the entropy at 298 K 1.2% (62), with nine in ten within about 6 and 4%, but one soft polar mode was 30% too low."}, "notes": ["The force constants are from frozen waves at 6 distinct wavevectors, on a superlattice that is at least 11 Å across.", "The LO–TO splitting is from Born charges and ε∞ found by perturbation theory with r²SCAN.", "The optical frequencies at Γ are without the shift of the longitudinal modes.", "The sums over the modes are given whether or not the crystal survives to each temperature, and leave out anharmonicity and thermal expansion.", "An instability between the calculated wavevectors could be missed, as could a weak one to a uniform strain.", "The Debye temperature is that of a Debye spectrum with the same mean frequency, and can lie far from the usual one, which rests on the sound waves.", "The dispersion's lines are in the reciprocal axes of the conventional cell, and run from Γ up to the wave that doubles the primitive cell. A point with * is interpolated, which is least sure for the lowest branches, and can make a real mode imaginary. At ζ = 0 the longitudinal modes have their shift for that direction.", "Wavevectors q are in the reciprocal axes of the conventional cell.", "The remaining notes are on the crystal's structure and ground state.", "The gap in r²SCAN is typically 20 to 30% too narrow, by our tests."], "caution": "The crystal's structure or ground state is in some doubt; see the notes after the results.", "structure": {"cell": {"a": 11.891, "b": 8.98, "c": 5.905, "beta": 93.45}, "sites": [["Ba", "4e", 0, 0.1007, 0.25], ["Ba", "8f", 0.1244, 0.3622, 0.5726], ["Al", "8f", 0.2138, 0.1181, 0.9362], ["N", "8f", 0.1352, 0.2977, 0.0196], ["N", "8f", 0.1871, 0.0514, 0.629]], "relaxed_in": "r²SCAN", "starting_structure": "a guess, made by putting other elements into a known structure and scaling its cell"}, "values": {"has_imaginary_modes": false, "highest_frequency_cm-1": 715, "optical_frequencies_at_gamma_cm-1": [42, 45, 53, 63, 67, 87, 93, 96, 104, 109, 116, 127, 127, 127, 129, 138, 153, 188, 206, 234, 246, 256, 267, 279, 291, 294, 325, 338, 352, 374, 375, 405, 436, 436, 436, 439, 474, 484, 488, 495, 515, 521, 545, 558, 569, 575, 583, 623, 623, 680, 705], "highest_longitudinal_frequency_at_gamma_cm-1": 713, "frequencies_at_zone_boundary_cm-1": {"q = (1, 0, 1/2)": [31, 31, 53, 53, 66, 66, 77, 77, 89, 89, 94, 94, 112, 112, 120, 120, 145, 145, 191, 191, 219, 219, 240, 240, 282, 282, 299, 299, 324, 324, 333, 333, 395, 395, 402, 402, 431, 431, 442, 442, 485, 485, 530, 530, 540, 540, 568, 568, 586, 586, 668, 668, 688, 688], "q = (0, 0, 1/2)": [32, 32, 52, 52, 66, 66, 73, 73, 91, 91, 100, 100, 111, 111, 115, 115, 128, 128, 177, 177, 224, 224, 242, 242, 273, 273, 301, 301, 312, 312, 338, 338, 398, 398, 417, 417, 441, 441, 443, 443, 490, 490, 525, 525, 537, 537, 549, 549, 575, 575, 664, 664, 702, 702], "q = (1/2, 1/2, 1/2)": [32, 42, 50, 52, 55, 72, 73, 77, 82, 86, 93, 97, 112, 118, 124, 127, 129, 138, 192, 197, 209, 216, 226, 245, 268, 293, 300, 305, 334, 340, 353, 358, 367, 378, 380, 394, 424, 433, 476, 478, 484, 485, 502, 514, 528, 550, 559, 573, 582, 588, 665, 674, 690, 692], "q = (1/2, 1/2, 0)": [33, 37, 40, 49, 61, 69, 73, 81, 90, 94, 97, 101, 104, 110, 116, 122, 128, 134, 148, 169, 208, 220, 233, 255, 268, 271, 292, 295, 318, 322, 325, 335, 377, 385, 404, 418, 431, 436, 471, 473, 481, 482, 498, 502, 535, 553, 579, 586, 600, 606, 620, 629, 696, 708], "q = (1, 0, 0)": [45, 46, 58, 58, 61, 63, 73, 79, 82, 87, 94, 96, 109, 119, 122, 124, 128, 136, 155, 157, 198, 230, 242, 252, 254, 263, 277, 294, 302, 327, 342, 362, 368, 386, 396, 413, 434, 441, 442, 477, 481, 485, 505, 510, 522, 542, 574, 586, 593, 618, 629, 635, 677, 710]}, "dispersion_cm-1": {"(ζ, 0, 0)": {"ζ = 0": [0, 0, 0, 42, 45, 53, 63, 74, 87, 93, 96, 104, 109, 116, 127, 127, 127, 130, 149, 153, 206, 232, 234, 256, 267, 279, 284, 291, 295, 325, 338, 352, 374, 375, 409, 436, 436, 436, 439, 474, 484, 488, 495, 515, 521, 558, 569, 574, 583, 622, 623, 637, 680, 705], "ζ = 1/2*": [32, 35, 44, 50, 53, 65, 65, 77, 78, 93, 94, 103, 107, 115, 119, 121, 133, 134, 151, 156, 202, 232, 238, 252, 262, 275, 277, 293, 296, 326, 340, 359, 371, 378, 403, 425, 434, 440, 442, 476, 484, 486, 503, 513, 515, 554, 570, 579, 588, 619, 629, 635, 679, 707], "ζ = 1": [45, 46, 58, 58, 61, 63, 73, 79, 82, 87, 94, 96, 109, 119, 122, 124, 128, 136, 155, 157, 198, 230, 242, 252, 254, 263, 277, 294, 302, 327, 342, 362, 368, 386, 396, 413, 434, 441, 442, 477, 481, 485, 505, 510, 522, 542, 574, 586, 593, 618, 629, 635, 677, 710]}, "(0, ζ, 0)": {"ζ = 0": [0, 0, 0, 42, 45, 54, 63, 67, 87, 93, 101, 104, 109, 116, 127, 127, 128, 129, 138, 188, 206, 213, 234, 246, 256, 273, 283, 291, 295, 325, 338, 352, 374, 375, 405, 436, 436, 439, 451, 474, 484, 491, 495, 521, 545, 555, 569, 575, 583, 610, 623, 623, 705, 713], "ζ = 1/2*": [28, 39, 47, 48, 58, 68, 77, 80, 85, 87, 94, 104, 108, 109, 114, 118, 128, 141, 149, 168, 207, 222, 238, 257, 264, 272, 289, 295, 315, 322, 329, 333, 375, 387, 402, 418, 430, 436, 470, 473, 475, 493, 496, 504, 534, 554, 576, 593, 597, 604, 619, 628, 693, 715], "ζ = 1": [45, 46, 58, 58, 61, 63, 73, 79, 82, 87, 94, 96, 109, 119, 122, 124, 128, 136, 155, 157, 198, 230, 242, 252, 254, 263, 277, 294, 302, 327, 342, 362, 368, 386, 396, 413, 434, 441, 442, 477, 481, 485, 505, 510, 522, 542, 574, 586, 593, 618, 629, 635, 677, 710]}, "(0, 0, ζ)": {"ζ = 0": [0, 0, 0, 45, 52, 53, 63, 71, 87, 93, 96, 104, 109, 116, 127, 127, 127, 130, 153, 156, 206, 227, 234, 256, 259, 267, 279, 291, 295, 325, 338, 352, 374, 375, 406, 436, 436, 439, 474, 484, 488, 488, 495, 515, 521, 545, 558, 569, 575, 583, 623, 680, 698, 705], "ζ = 1/4*": [32, 35, 40, 42, 54, 60, 63, 85, 85, 91, 97, 106, 109, 113, 120, 121, 130, 130, 158, 164, 214, 239, 242, 249, 256, 274, 283, 298, 306, 317, 317, 378, 380, 386, 415, 416, 437, 438, 456, 461, 478, 504, 516, 522, 528, 539, 552, 562, 572, 580, 640, 678, 700, 703], "ζ = 1/2": [32, 32, 52, 52, 66, 66, 73, 73, 91, 91, 100, 100, 111, 111, 115, 115, 128, 128, 177, 177, 224, 224, 242, 242, 273, 273, 301, 301, 312, 312, 338, 338, 398, 398, 417, 417, 441, 441, 443, 443, 490, 490, 525, 525, 537, 537, 549, 549, 575, 575, 664, 664, 702, 702]}}, "density_of_states": {"bin_width_cm-1": 40, "percent_of_modes": [3, 11, 13, 7, 3, 5, 6, 6, 5, 5, 7, 5, 6, 5, 6, 2, 3, 3]}, "mean_frequency_cm-1": 310, "mean_frequency_by_element_cm-1": {"Ba": 95, "Al": 404, "N": 424}, "debye_temperature_of_the_mean_frequency_K": 594, "widest_gap_cm-1": 0, "zero_point_energy_meV_per_atom": 57.6, "vibrational_free_energy_meV_per_atom": {"50 K": 57, "100 K": 54, "200 K": 40, "298 K": 18, "600 K": -87, "1000 K": -283}, "vibrational_entropy_J_per_K_mol_atoms": {"50 K": 3.5, "100 K": 8.8, "200 K": 17.9, "298 K": 25.2, "600 K": 40.5, "1000 K": 52.8}, "isochoric_heat_capacity_J_per_K_mol_atoms": {"50 K": 5.5, "100 K": 10.0, "200 K": 16.5, "298 K": 20.0, "600 K": 23.4, "1000 K": 24.4}, "isochoric_specific_heat_at_298_K_J_per_g_K": 0.344, "mean_on_site_force_constant_N_per_m": {"Ba": 96, "Al": 293, "N": 169}, "rms_displacement_along_one_axis_at_298_K_Å": {"Ba": 0.111, "Al": 0.076, "N": 0.091}, "rms_displacement_along_one_axis_at_0_K_Å": {"Ba": 0.041, "Al": 0.045, "N": 0.06}, "rms_displacement_by_axis_at_298_K_Å": {"Ba": {"a": 0.109, "b": 0.112, "c": 0.113}, "Al": {"a": 0.08, "b": 0.072, "c": 0.075}, "N": {"a": 0.094, "b": 0.086, "c": 0.091}}}, "ground_state": {"method": "r²SCAN", "program": "dft", "energy_above_hull_meV_per_atom": 91, "magnetic_order": "none"}, "notes_on_the_results": {"notes": ["The zone's boundary is listed only where a wave doubles the cell. The softest mode there has 97% of its kinetic energy on Ba. Ba moves furthest.", "The spectrum has no gap wider than 6 cm⁻¹.", "The remaining notes are on the crystal's structure and ground state.", "The crystal's relaxation moved far from the starting structure.", "The crystal lies 91 meV per atom above another structure of this formula, one from the Materials Project in space group Pnna."]}, "run_times": {"this_property": ["r²SCAN single point (18 atoms, 96 k-points): 40 s on 4 vCPUs (Intel Xeon).", "r²SCAN single point, 124 runs: from 7 s (18 atoms, 96 k-points) to 2.0 min (36 atoms, 48 k-points) on 16 vCPUs, summing to 69 min.", "r²SCAN DFPT permittivity and Born charges with their ground state (18 atoms, 54 k-points, further k-points of its own for the field's response): 26 s on 16 vCPUs (Intel Xeon).", "phonopy, phonon spectrum and thermal properties from given force constants (18 atoms): 5 s on 4 vCPUs (AMD EPYC).", "phonopy, phonon density of states from given force constants (18 atoms): 3 s on 4 vCPUs (AMD EPYC).", "phonopy, phonon dispersion from given force constants (18 atoms): 2 s on 4 vCPUs (AMD EPYC).", "Together these used 19 vCPU-hours."]}}